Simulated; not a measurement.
{"formula": "ZnV3O7", "space_group": "P-1", "property": "core-level binding energy in X-ray photoemission", "of": {"line": "Zn 2p3/2"}, "method": {"name": "r²SCAN+U (U = 1 eV on V) without the valence electrons' spin–orbit coupling, with a core electron taken out of one atom in a supercell of 88 atoms, and the valence electrons relaxed (ΔSCF)", "program": "dft", "known_error": "We have set no line with a U against a measurement. Without one, r²SCAN's own energies in crystals with a gap were usually too high, by up to 1.3 eV for a 1s line and 3.8 for others."}, "notes": ["The spins were started in the crystal's ferrimagnetic order.", "Counted from the valence band's top, an energy tells as much of that top as of the atom's charge, and a spectrum that is counted from the Fermi level would lie higher.", "The energies are the calculation's own, with no measured line to set their scale. In the supercell, the DFT code's search for a lower state of the electrons was off. Satellites, vibrations and surfaces are left out.", "The remaining notes are on the crystal's structure and ground state.", "r²SCAN+U can choose the wrong magnetic order, or give one to a crystal that really has none.", "A U can give moments to a compound with one d electron that really has none, as it does the metal SrVO₃, and VO₂, whose ions really pair."], "values": {"binding_energy_from_the_valence_band_top_eV": 1023.36, "counted_from": "the valence band's top"}, "structure": {"cell": {"a": 6.516, "b": 6.592, "c": 6.627, "alpha": 71.08, "beta": 71.4, "gamma": 72.09}, "sites": [["Zn", "2i", 0.1457, 0.127, 0.1158], ["V", "2i", 0.1234, 0.2755, 0.5758], ["V", "2i", 0.2791, 0.5852, 0.1289], ["V", "2i", 0.4236, 0.8543, 0.7079], ["O", "2i", 0.011, 0.3271, 0.8739], ["O", "2i", 0.117, 0.9879, 0.6752], ["O", "2i", 0.1685, 0.5805, 0.4439], ["O", "2i", 0.2568, 0.2632, 0.2614], ["O", "2i", 0.3343, 0.877, 0.0004], ["O", "2i", 0.4151, 0.5501, 0.8365], ["O", "2i", 0.4458, 0.1655, 0.5775]], "relaxed_in": "r²SCAN+U (U = 1 eV on V)", "starting_structure": "a guess, made by putting other elements into another crystal's structure, and relaxing or resizing it with learned potentials"}, "ground_state": {"method": "r²SCAN+U", "program": "dft", "energy_above_hull_meV_per_atom": 89, "magnetic_order": "ferrimagnetic"}, "notes_on_the_results": {"notes": ["The same calculation in plain r²SCAN gives 1023.77 eV.", "The hole leaves the supercell charged. The DFT code adds 0.34 eV for its periodic images, with the electrons' permittivity of 3.8 to 8.2 that it gives in PBEsol+U.", "The remaining notes are on the crystal's structure and ground state.", "The crystal's relaxation began in space group R-3 with 22 atoms in the primitive cell, and didn't keep that symmetry."]}, "run_times": {"this_property": ["r²SCAN+U single point (22 atoms, 32 k-points, spin-polarised): 25 s on 16 vCPUs (Intel Xeon).", "PBEsol+U DFPT permittivity and Born charges with their ground state (22 atoms, 150 k-points, further k-points of its own for the field's response, spin-polarised): 2.1 min on 16 vCPUs (AMD EPYC).", "pydefect, image-charge correction: 2 s on 4 vCPUs (AMD EPYC).", "r²SCAN+U ΔSCF core-level binding energy from a ground state and a core-hole run (88 atoms, 8 k-points, spin-polarised): 11 min on 16 vCPUs (Intel Xeon).", "r²SCAN single point (22 atoms, 32 k-points, spin-polarised): 13 s on 16 vCPUs (AMD EPYC).", "r²SCAN ΔSCF core-level binding energy from a ground state and a core-hole run (88 atoms, 8 k-points, spin-polarised): 4.5 min on 16 vCPUs (AMD EPYC).", "Together these used 5.0 vCPU-hours."]}}